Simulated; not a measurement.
{"formula": "Ca3Mg9Zn2", "space_group": "Immm", "property": "plasma frequency and Fermi velocity", "method": {"name": "r²SCAN", "program": "The DFT code and BoltzTraP2 26.3.1", "known_error": "In our tests on 28 metals, its plasma frequencies missed the measured ones by 13% in the median and were mostly too high, most of all in the magnets Fe and FeSn, at 1.7 and 2.6 times the measured."}, "notes": ["BoltzTraP2 interpolated the bands from 5719 irreducible k-points. The sums over the Fermi surface are at 300 K, without spin–orbit coupling. The plasma frequency is Drude's, unscreened. All electrons are taken to have one mean free path λ, which isn't calculated. Correlations that make electrons heavier are left out."], "values": {"plasma_frequency_eV": 5.04, "rms_fermi_velocity_1e5_m_per_s": 6.65, "resistivity_times_mean_free_path_1e-16_ohm_m2": 13.8, "lowest_plasma_frequency_eV": 4.37, "highest_plasma_frequency_eV": 5.52, "resistivity_times_mean_free_path_along_best_axis_1e-16_ohm_m2": 12.3, "resistivity_times_mean_free_path_along_worst_axis_1e-16_ohm_m2": 17.3}, "structure": {"cell": {"a": 4.847, "b": 11.513, "c": 12.573}, "sites": [["Ca", "2a", 0, 0, 0], ["Ca", "4i", 0, 0, 0.2999], ["Mg", "2d", 0.5, 0, 0.5], ["Mg", "8l", 0, 0.2803, 0.1304], ["Mg", "8l", 0, 0.3665, 0.3653], ["Zn", "4h", 0, 0.1675, 0.5]], "relaxed_in": "r²SCAN", "starting_structure": "a calculated one from the Alexandria database"}, "ground_state": {"method": "r²SCAN", "program": "dft", "energy_above_hull_meV_per_atom": 83, "magnetic_order": "none"}, "notes_on_the_results": {"notes": ["The plasma frequency is 5.52 eV along c, 5.17 along a and 4.37 along b, with a root mean square of 5.04. On their own k-mesh, these sums have 0.55 states per eV and atom at the Fermi level.", "The resistivity times λ is 12.3 × 10⁻¹⁶ Ω m² along c, 12.9 along a and 17.3 along b, with a harmonic mean of 13.8."]}, "run_times": {"this_property": ["r²SCAN single point with band energies, 13 runs (14 atoms, 144 k-points): from 11 s (bands at 54 k-points) to 79 s (bands at 1,907 k-points) on 16 vCPUs (AMD EPYC), summing to 9.0 min.", "BoltzTraP2, band interpolation and Boltzmann transport, 5 runs (14 atoms, 9 bands): from 5 s (54 irreducible k-points) to 28 s (1,840 irreducible k-points) on 4 vCPUs (AMD EPYC), summing to 55 s.", "BoltzTraP2, band interpolation and Boltzmann transport (14 atoms, 9 bands, 5,719 irreducible k-points): 2.5 min on 32 vCPUs (AMD EPYC).", "Together these used 3.8 vCPU-hours."]}}